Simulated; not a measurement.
{"formula": "V4W4Mo3", "space_group": "C2/m", "property": "surface energy and work function", "of": {"face": "(0 1 0)", "termination": "V4W4Mo3, with V4W4Mo3 at 2.18 Å beneath it as cut"}, "method": {"name": "r²SCAN on a slab", "program": "dft", "known_error": "In our r²SCAN tests, work functions were 0.2 eV too low on average and up to 0.7 (37 faces of 16 crystals), and five elements' mean surface energies within 21% of measurement; compounds' are untested."}, "notes": ["The surface stress is rough: in our test on one face of a metal, it went from 0.8 to 1.9 N/m with the mesh and the thickness.", "The cut breaks 21.3 V–Mo (2.65 to 3.11 Å), 21.3 V–W (2.68 to 3.09 Å), 10.7 W–Mo (2.67 to 3.10 Å) and 5.3 W–W (2.68 to 3.10 Å) bonds per nm², for the two new faces together.", "The slab is bare and stoichiometric. A learned potential (PET-OMat) chose its cut and starting positions, from which r²SCAN relaxed it. A reconstruction may have been missed, and no other thickness was tried.", "The values leave out spin–orbit coupling."], "structure": {"cell": {"a": 27.811, "b": 4.354, "c": 2.704, "beta": 93.88}, "sites": [["V", "4i", 0.1815, 0, 0.4492], ["V", "4i", 0.4555, 0, 0.6467], ["W", "4i", 0.0906, 0, 0.7306], ["W", "4i", 0.2729, 0, 0.182], ["Mo", "2a", 0, 0, 0], ["Mo", "4i", 0.3641, 0, 0.91]], "relaxed_in": "r²SCAN", "starting_structure": "a calculated one from the Alexandria database", "slab": {"atoms": 55, "thickness_A": 10.9, "surface_cell": {"a": 2.7, "b": 27.76, "gamma": 88.3}}}, "values": {"surface_energy_J_per_m2": 3.19, "work_function_eV": 4.72, "tensile_surface_stress_averaged_over_directions_N_per_m": 3.9, "outer_atoms_move_out_from_slab_middle_A": {"Mo": -0.07, "V": -0.07, "W": -0.05}}, "ground_state": {"method": "r²SCAN", "program": "dft", "energy_above_hull_meV_per_atom": 12, "magnetic_order": "none"}, "run_times": {"this_property": ["The learned potential PET-OMat, first guess at the structure, which DFT may not use (11 atoms): 13 s on 4 vCPUs (Intel Xeon).", "The learned potential PET-OMat, screening and relaxations of candidate slabs, 3 runs (at most 112 atoms): from 23 s (1 face) to 3.6 min (19 faces) on 16 vCPUs, summing to 4.5 min.", "r²SCAN relaxation in a fixed cell, 2 runs (55 atoms, cell with vacuum, 6 steps): 2.0 min (24 k-points) and 2.2 min (27 k-points) on 16 vCPUs.", "r²SCAN single point, 3 runs: from 40 s (11 atoms, 1,200 k-points) to 3.2 min (55 atoms, 52 k-points, cell with vacuum) on 16 vCPUs, summing to 5.2 min.", "r²SCAN single point (11 atoms, 1,560 k-points): 5 s on one H100 GPU.", "r²SCAN single point (11 atoms, 1,320 k-points): 70 s on 4 vCPUs (AMD EPYC 9R45).", "r²SCAN relaxation in a fixed cell (55 atoms, 28 k-points, cell with vacuum, 6 steps): 1.8 min on 16 vCPUs (Intel Xeon).", "r²SCAN single point (55 atoms, 40 k-points, cell with vacuum): 65 s on 16 vCPUs (Intel Xeon).", "Together these used 4.6 vCPU-hours and 5 s of an H100.", "These runs were for 3 cuts of its faces together."]}}